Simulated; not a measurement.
{"formula": "TaNb3Ru2", "space_group": "Cmmm", "property": "optical response and colour of a metal", "method": {"name": "r²SCAN", "program": "dft", "known_error": "In our tests on 21 metals, its reflectance near 633 nm missed the measured one by 4 percentage points in the median, but by 19 to 28 in copper, TiN and AuAl₂, and in an earlier test by 38 in VN."}, "notes": ["The spectrum is that of independent particles, without local fields or spin–orbit coupling. The free electrons' damping isn't calculated, but taken as 0.1 eV. The transitions between bands are smeared by 0.1 eV, and their lifetimes, which would smooth peaks and dips, are left out.", "A reflectance is a flat surface's at normal incidence, and the colour is that of its mirror reflection in daylight. They and ε are means over polarisations. The film is free-standing and has that mean ε, and the sunlight is AM1.5G. The sphere is far smaller than the wavelength, and a value for a range is a mean over photon energy.", "The lowest plasmon is taken as the first energy at which ε₁ rises through zero with an ε₂ under 2, or under 5 if that zero is sharp. The strongest peak of energy loss can lie far higher. Over 8 eV ε₁ often grazes zero, so the plasmon can be many eV wide, and another zero could have counted. Its energy hasn't been tested against measurement."], "structure": {"cell": {"a": 4.526, "b": 13.673, "c": 3.184}, "sites": [["Ta", "2a", 0, 0, 0], ["Nb", "2c", 0.5, 0, 0.5], ["Nb", "4j", 0, 0.1681, 0.5], ["Ru", "4i", 0, 0.3306, 0]], "relaxed_in": "r²SCAN", "starting_structure": "a calculated one from the Alexandria database"}, "values": {"unscreened_plasma_energy_of_free_electrons_eV": 4.41, "least_unscreened_plasma_energy_over_polarisations_eV": 4.05, "polarisation_of_plasmon_and_onset": "along a", "lowest_plasmon_eV": 14.2, "interband_onset_eV": null, "reflectance_percent": {"450 nm": 61, "550 nm": 66, "633 nm": 67, "650 nm": 67}, "permittivity_at_633_nm": {"ε1": -4.8, "ε2": 42}, "interband_ε2": {"0.5 eV": 93, "0.75 eV": 61, "1 eV": 56, "1.25 eV": 54, "1.5 eV": 49, "2 eV": 41, "3 eV": 22, "5 eV": 17}, "plasmonic_quality_−ε1/ε2_at_633_nm": 0.11, "colour_CIELAB": {"L*": 85, "a*": -1, "b*": 4, "C*": 4}, "sunlight_absorbed_by_an_opaque_piece_percent": 34, "daylight_through_a_10_nm_film_percent": 11, "width_of_hyperbolic_range_eV": 0.0, "absorption_of_a_small_sphere_in_water_um2_per_um3": {"400 to 700 nm": 9.2, "700 to 1350 nm": 2.7}, "mean_interband_ε2_from_800_to_2500_nm": 59}, "ground_state": {"method": "r²SCAN", "program": "dft", "energy_above_hull_meV_per_atom": 62, "magnetic_order": "none"}, "notes_on_the_results": {"notes": ["The free electrons' plasma energy is 4.41 eV (4.7 along a, 4.0 along b and 4.5 along c). The plasmon is given for light polarised along a, where the crystal conducts best. That polarisation's ε₁ first rises through zero at 0.77 eV, but with an ε₂ of 58 that is too damped to count as a plasmon. The lowest zero that is sharp, or has little loss, is the plasmon at 14.20 eV.", "For light polarised along a, the ε₂ of the transitions between bands is already over 1 at 0.3 eV, the lowest energy that is looked at, so no onset is given. A clear window, in which it stays under 1 just above the plasmon, is looked for only where the plasmon lies under 5 eV.", "At 633 nm, depending on the polarisation, it reflects 65% along a, 65% along b and 69% along c, a contrast of 4 points.", "The absorption of a small sphere of it in water has no strong, clear peak between 0.5 and 5 eV, but rises to 31 μm² per μm³ by 5 eV. The sphere's plasmon needs ε₁ near −3.5 and a small ε₂.", "From 1.45 eV to 1.66 eV, ε₁ is negative for one polarisation and positive for another, and that is the widest of several such stretches. But to count as hyperbolic it has to be larger in size than ε₂ in both, and no such range is 0.05 eV wide. Within that stretch it comes nearest at 1.56 eV, where ε is 6.3 + 44i along a, −1.8 + 45i along b and 5.8 + 52i along c."]}, "run_times": {"this_property": ["r²SCAN single point with independent-particle optics (6 atoms, 640 k-points, 160-point k-mesh for the optics, 103 bands, k·p interpolation between the k-points): 70 s on 4 vCPUs (AMD EPYC)."]}}